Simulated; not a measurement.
{"step": "MoO(NH2)Cl4* → MoO(NH2)Cl3* + Cl*", "face": "β-Mo₂N(001)", "about": "Part of a network of reactions for the thermal atomic layer deposition of Mo2N on itself. The slab was cut from the crystal at rev-vdW-DF2's lattice (a = 4.244, c = 7.987 Å), and is 10.3 Å thick, with its lowest 67% of atoms held and Mo and N outermost. In rev-vdW-DF2 it had the lowest surface energy of 12 endings with the film's own formula, of 8 low-index faces that aren't polar, each in its smallest cell. In rev-vdW-DF2's tests of this slab with Cl, CO and an adatom, a finer k-mesh than the energies' moved an energy of adsorption by up to 0.03 eV (1.3%), a wider cell (where the site was the same) by 0.01 eV (0.4%), and more held layers by 0.01 eV (0.6%), where the percentages are of those energies' mean size. In rev-vdW-DF2 3.5% of the bulk crystal's phonon modes are imaginary, down to 125i cm⁻¹, so it may distort, though this slab didn't. By that functional's static energies this ending would take up more N wherever the film is stable, so a lone fragment here binds to a face that would probably be partly covered. Vibrations are taken on a rigid slab, so by the reduced mass the stretch of a bond to one of its N, other than H's, can be a quarter or more too low. The film is taken to be this form of the crystal, though it may grow in another, or be amorphous.", "method": "Plane-wave PAW DFT in our DFT code. rev-vdW-DF2 made the structures and vibrations, from starts that learned potentials proposed, and r²SCAN+rVV10, optB88-vdW and RPBE are single points on those structures. optB88-vdW is close kin to rev-vdW-DF2, so their agreement shows little, and RPBE has no dispersion, so it binds large fragments too weakly. A star marks what is adsorbed. Each fragment is alone in its cell on a clean face, where a film that grows is crowded and rough. Energies are electronic, with no zero-point energy unless they say so. The slab is Mo72N36, with its lowest 72 atoms held, in a cell of 1.08 nm² by 27.5 Å, with a dipole correction. Its k-mesh is 2×2 shifted for structures and 3×3 shifted for energies, which are extrapolated from a Gaussian smearing of 0.2 eV. Each energy had a search for lower electronic states. rev-vdW-DF2's also tested for a magnet, and the other methods have spin only where it found one. Wavenumbers are with the slab held still, so by the reduced mass the stretch of a bond to one of its atoms is too low, by up to about half where that atom is much the lighter. Reactants and products are each at their lowest found, and apart, from runs that aren't among those timed here. Atoms count as bonded within 1.22 times the sum of their covalent radii plus 0.1 Å, and hollows of different stacking aren't told apart.", "search": "The learned potential PET-MAD began 18 scans and 40 guesses with the bonds half made, and refined the lowest, which it also tried at 24 other places. Another learned potential climbed from 32 copies of the lowest tops. DFT tried 3 of the lowest paths, and a lower one may exist. Moves between sites and conformers are taken to be faster than the step. One calculator jumped between all these structures, which is the likely cause of any warning on its trajectory's energy.", "known_errors": ["Against 15 barriers of small molecules on Ru, Rh, Ir and NiAl, derived from measurements (three are those of functionals that match molecular beams, one of them RPBE), the mean absolute error was 0.41 eV (46% of the mean size) in rev-vdW-DF2, 0.50 (55%) in r²SCAN+rVV10, 0.35 (39%) in optB88-vdW and 0.16 (18%) in RPBE. On average rev-vdW-DF2 put the 7 from the gas 0.56 eV (77%) too low, the 5 splittings on the surface 0.29 eV (31%) too low and the 3 recombinations 0.28 eV (22%) too high. In rev-vdW-DF2, 29 differences between them of over 0.2 eV (0.87 on average) were 58% off, and 86% had the right sign. So rev-vdW-DF2 missed our pass mark (0.2 eV and 25%, with differences under 50% off and 85% right in sign). RPBE met it. Trends between faces are barely tested. No measured case had a halogen, a precursor or a large ligand, or was on Mo or a silicide.", "In all 26 whole reactions that were checked against tabulated enthalpies (of metal halides, carbonyls and RuO₄), all four methods put the way from the gaseous precursor to the film too far uphill, by a mean 1.6 to 1.9 eV a molecule (47% to 57% of the mean size). Their spread doesn't show this error, and how it's shared among the steps is unknown.", "A random 162 steps were searched again on PET-MAD alone, about three times as hard and from another seed. In rev-vdW-DF2 its top was over 0.1 eV lower (about 14% of a typical barrier) in 24, and that much higher in 11. Only 10 of the lower ones were converged saddles that lead to the products, and those were at most 0.5 eV lower.", "As a test of the program alone, VASP made r²SCAN+rVV10 single points on the same structures for 1099 steps of smaller fragments without spin. Its barriers differed from our DFT code's by a mean 0.004 eV (0.6% of their mean size), and by at most 0.03."], "outcome": "The top is a saddle that was converged on DFT's forces, with a negative curvature along its mode. DFT relaxations from its two sides gave the structures before and after it. Those could stop at 0.05 eV/Å, so either may be a shelf and no true minimum.", "top_above_the_reactants_eV": {"rev-vdW-DF2": 0.07, "r²SCAN+rVV10": 0.25, "optB88-vdW": 0.05, "RPBE": 0.12, "range": "0.20 eV, 163% of their mean size (0.20 eV without RPBE)"}, "reaction_energy_eV": {"rev-vdW-DF2": -2.57, "r²SCAN+rVV10": -2.4, "optB88-vdW": -2.5, "RPBE": -3.03, "range": "0.63 eV, 24% of their mean size (0.17 eV without RPBE)", "signs": "agree"}, "rates": {"about": "By transition-state theory, at kT/h over the highest in free energy of the top and the two sides, with no tunnelling, diffusion or count of equivalent paths. Where two fragments meet, a constant is per site, and is to be multiplied by both coverages. The adsorbate's atoms vibrate harmonically on a rigid slab, with imaginary modes and those under 50 cm⁻¹ raised to that, which understates the entropy of what is loosely bound.", "°C": [200, 300, 400], "forward": {"rev-vdW-DF2_zero_point_change_to_the_top_eV": -0.01, "rev-vdW-DF2_prefactor_over_the_top_at_300_°C_per_s": "3.1e+12", "log10_rate_constant_per_s": {"rev-vdW-DF2": [11.8, 12.0, 12.1], "r²SCAN+rVV10": [9.9, 10.4, 10.7], "optB88-vdW": [12.1, 12.2, 12.3], "RPBE": [11.3, 11.6, 11.7], "range": [2.2, 1.8, 1.6], "range_without_RPBE": [2.2, 1.8, 1.6]}}, "backward": {"rev-vdW-DF2_zero_point_change_to_the_top_eV": -0.01, "rev-vdW-DF2_prefactor_over_the_top_at_300_°C_per_s": "1.3e+12", "log10_rate_constant_per_s": {"rev-vdW-DF2": [-16.0, -11.1, -7.6], "r²SCAN+rVV10": [-16.0, -11.1, -7.7], "optB88-vdW": [-15.0, -10.2, -6.9], "RPBE": [-21.3, -15.5, -11.4], "range": [6.3, 5.3, 4.5], "range_without_RPBE": [1.0, 0.9, 0.8]}}}, "in_rev-vdW-DF2": {"apart": {"MoO(NH2)Cl4*": "Mo to 3 Mo; Cl to 1 Mo (×3); N to 1 Mo; O to 4 Mo", "MoO(NH2)Cl3*": "Mo to 4 Mo; Cl to 1 Mo (×2); N to 1 Mo; O to 1 Mo", "Cl*": "Cl to 2 Mo"}, "along_the_path": {"before": {"eV_against_the_top_on_the_structures_mesh": -0.07, "parting_Mo1–Cl5_Å": 2.47, "bonded": "Mo to 3 Mo; Cl to 1 Mo (×3); N to 1 Mo; O to 4 Mo"}, "top": {"eV_against_the_top_on_the_structures_mesh": 0.0, "parting_Mo1–Cl5_Å": 3.03, "bonded": "Mo to 3 Mo; Cl to 1 Mo (×2); Cl to 2 Mo; N to 1 Mo; O to 4 Mo"}, "after": {"eV_against_the_top_on_the_structures_mesh": -0.28, "parting_Mo1–Cl5_Å": 4.29, "bonded": "Mo to 3 Mo; Cl to 1 Mo (×2); Cl to 3 Mo; N to 1 Mo; O to 4 Mo"}}, "at_the_top": {"bonds_to_the_slab_Å": {"Mo1–Mo(s)": [2.56, 2.9, 3.39], "Cl2–Mo(s)": [2.48], "Cl3–Mo(s)": [2.44], "Cl5–Mo(s)": [2.51, 2.57], "N6–Mo(s)": [2.13], "O9–Mo(s)": [2.05, 2.16, 2.18, 2.22]}, "own_bonds_Å": {"Mo1–Cl2": 2.46, "Mo1–Cl3": 2.62, "Mo1–Cl4": 2.33, "Mo1–N6": 2.1, "N6–H7": 1.03, "N6–H8": 1.03, "Mo1–O9": 2.15}, "bader_charge_e": -2.35, "bader_charges_e": {"Mo1": 1.39, "Cl2": -0.53, "Cl3": -0.56, "Cl4": -0.53, "Cl5": -0.57, "N6": -1.14, "H7": 0.38, "H8": 0.36, "O9": -1.14}, "work_function_eV": {"clean": 4.15, "with_it": 5.07}, "d_band_centre_of_the_bonded_atoms_when_clean_eV": -0.33, "largest_move_of_a_slab_atom_Å": 0.58, "wavenumbers_cm-1": "29i 75 79 102 106 136 142 161 166 176 205 234 241 259 265 354 374 440 459 530 583 619 765 814 1501 3306 3391", "structure_Å": "Mo1 0.00 0.00 1.87; Cl2 1.83 1.61 2.22; Cl3 1.92 -1.74 2.30; Cl4 -0.48 -0.22 4.14; Cl5 -2.43 -1.81 1.79; N6 -1.32 1.63 1.92; H7 -0.96 2.39 2.51; H8 -2.26 1.41 2.25; O9 0.94 -0.20 -0.05; Mo(s) -0.95 -1.23 -0.16; Mo(s) 1.96 1.76 -0.26; Mo(s) -1.02 1.76 -0.19; Mo(s) 2.43 -1.60 -0.09; Mo(s) -3.92 -1.33 -0.25; Mo(s) 0.51 0.33 -2.12"}}, "doubts": ["Some of these results are doubtful; see the notes after them."], "notes_on_the_results": {"doubts": ["MoO(NH2)Cl4* has a moment in r²SCAN+rVV10 that differs from rev-vdW-DF2's by over 2 μB, so that energy may include the slab's own magnetism."]}, "run_times": ["a search for a fragment's poses with the learned potential PET-MAD (117 atoms): 1,511 s on 16 vCPUs (AMD EPYC).", "a search for a step's saddles with the learned potential PET-MAD (117 atoms): 1,015 s on 16 vCPUs (Intel Xeon).", "rev-vdW-DF2 search for a saddle and its ends in our DFT code, with the learned potential PET-MAD choosing the steps, 2 runs (117 atoms): 1,085 to 2,151 s each on 16 vCPUs (Intel Xeon).", "rev-vdW-DF2 relaxation of a slab in our DFT code (108 atoms): 56 s on 16 vCPUs (AMD EPYC).", "rev-vdW-DF2 single point on a slab in our DFT code, with a search for lower electronic states, 3 runs (108 to 117 atoms): 31 to 1,902 s each on 16 vCPUs (AMD EPYC, Intel Xeon).", "r²SCAN+rVV10 single point on a slab in our DFT code, with a search for lower electronic states, 2 runs (108 to 117 atoms): 227 to 614 s each on 16 vCPUs (AMD EPYC, Intel Xeon).", "optB88-vdW single point on a slab in our DFT code, with a search for lower electronic states, 2 runs (108 to 117 atoms): 95 to 255 s each on 16 vCPUs (Intel Xeon).", "RPBE single point on a slab in our DFT code, with a search for lower electronic states, 2 runs (108 to 117 atoms): 64 to 122 s each on 16 vCPUs (AMD EPYC, Intel Xeon).", "searches for saddles and their ends with a learned potential, and not DFT (117 atoms): 18 s on one shared H100.", "rev-vdW-DF2 force constants of an adsorbate by finite differences in our DFT code, 2 runs (117 atoms): 509 to 1,089 s each on 16 vCPUs (AMD EPYC, Intel Xeon)."]}